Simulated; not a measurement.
{"formula": "Ba5Mo2O10", "space_group": "Cc", "property": "refractive index and optical absorption", "method": {"name": "r²SCAN+U by independent particles, moved to HSE06's gap, without excitons, local fields, phonons or spin–orbit coupling", "program": "dft", "known_error": "We have no test on magnets, and in our tests on 54 other crystals with direct gaps over 1.2 eV, it missed the refractive index measured below the gap by 3% on average."}, "notes": ["Those differ slightly, which adds to the error of any difference between the runs, and can by itself fail a check.", "In a magnet one shift for all transitions is crude, and those within an ion's own shell, which colour many such crystals, are missing.", "The onsets share the error of HSE06's gap. In our one test on a magnet of a 4d or 5d metal HSE06's gap was about 2 eV wider than the measured one, and in 44 magnetic insulators of 3d metals it missed by 0.7 eV on average.", "The remaining notes are on the crystal's structure and ground state.", "The gap in r²SCAN+U may be too narrow, but a U on Mo or W can also open a gap in a crystal that is really a metal.", "r²SCAN+U can choose the wrong magnetic order, or give one to a crystal that really has none.", "A U can give moments to a compound with one d electron that really has none, as it does the metal SrVO₃, and VO₂, whose ions really pair."], "caution": "Some of these results are doubtful; see the notes after them.", "values": {"refractive_index_at_long_wavelengths": 2.15, "electronic_permittivity": 4.63, "refractive_index_at_589_nm": 2.22, "refractive_index_at_589_nm_by_polarisation": {"nearly perpendicular to the bc plane": 2.17, "along b": 2.19, "at 6° from c": 2.31}, "birefringence_at_long_wavelengths": 0.031, "birefringence_at_589_nm": 0.143, "abbe_number": null, "onset_of_direct_absorption_at_1_per_μm_eV": 1.94, "onset_above_band_gap_eV": 0.11, "onset_of_direct_absorption_at_10_per_μm_eV": 4.05, "direct_absorption_at_589_nm_per_μm": 2.8, "efficiency_of_an_ideal_solar_cell_0.5_μm_thick_by_direct_absorption_percent": 18.8}, "structure": {"cell": {"a": 6.073, "b": 10.513, "c": 17.877, "beta": 90.46}, "sites": [["Ba", "4a", 0, 0, 0], ["Ba", "4a", 0.0042, -0.0027, 0.2283], ["Ba", "4a", 0.0137, 0.3365, 0.1156], ["Ba", "4a", 0.0079, 0.3164, 0.8825], ["Ba", "4a", 0.0249, 0.3458, 0.3451], ["Mo", "4a", 0.0117, 0.333, 0.5349], ["Mo", "4a", 0.4984, 0.1658, 0.1919], ["O", "4a", 0.2181, 0.4185, 0.6145], ["O", "4a", 0.2468, 0.2428, 0.4948], ["O", "4a", 0.234, 0.2732, 0.7454], ["O", "4a", 0.2493, 0.231, 0.2424], ["O", "4a", 0.2805, 0.098, 0.1085], ["O", "4a", 0.3033, 0.2594, 0.9726], ["O", "4a", 0.431, 0.4283, 0.364], ["O", "4a", 0.4908, 0.3153, 0.1175], ["O", "4a", 0.461, 0.0068, 0.2458], ["O", "4a", 0.4877, 0.0174, 0.9799]], "relaxed_in": "r²SCAN+U (U = 2.7 eV on Mo)", "starting_structure": "a guess, made by putting other elements into another crystal's structure, and relaxing or resizing it with learned potentials"}, "ground_state": {"method": "r²SCAN+U", "program": "dft", "energy_above_hull_meV_per_atom": 30, "magnetic_order": "antiferromagnetic"}, "notes_on_the_results": {"notes": ["Every transition is moved up by 0.34 eV, which makes the least direct gap 1.88 eV, as in HSE06. The band gap in HSE06 is 1.83 eV, and without phonons nothing is absorbed between the two.", "The transition across r²SCAN+U's least direct gap is forbidden or nearly so: its Kane energy 2|p|²/m is under 0.01 eV. The first transition at that point whose mean Kane energy is 1 eV or more lies 2.40 eV higher.", "The polarisations' onsets lie close together: their spread, from where one reaches 1 per μm to where all do, is 0.02 eV.", "Up to 9 eV, the mean ε₂, smoothed, has peaks of 0.43 at 2.1 eV, 3.9 at 5.4 eV, 3.4 at 6.5 eV and 6.0 at 8.4 eV.", "Light of 589 nm lies above the direct gap, so the index there is the real part of a complex one, which we haven't tested and which can change fast with the wavelength. The mean index rises by 0.0015 from 656 to 486 nm, for an Abbe number of 836.0, which doesn't count, since the crystal absorbs at or near those wavelengths.", "Sunlight (AM1.5G) offers 18.8 mA/cm² above the band gap of 1.83 eV, of which a film 500 nm thick on a mirror, with no reflection at its front, absorbs 13.4. With only the radiative loss of a perfect absorber with that gap, a film's efficiency would be 18.8%.", "HSE06 can hold up moments and open a false gap in a compound of a 4d or 5d metal that is really a metal, as many ruthenates and molybdates are.", "The remaining notes are on the crystal's structure and ground state.", "A U works against bonds between atoms of Mo or W, and favours moments in their place: in our tests with r²SCAN, it removed the pairs of MoO₂'s measured structure, and took the real La₂Mo₂O₇ from 9 to 67 meV per atom above the hull. Here such atoms have moments and lie near enough to bond, so those moments, the structure and any gap may be false, and the crystal may seem more stable than it is."]}, "run_times": {"this_property": ["HSE06 single point with band energies (68 atoms, 4 k-points, bands at 1 k-point, spin-polarised): 2.6 min on 32 vCPUs (AMD EPYC).", "PBEsol+U single point, 2 runs (68 atoms, 4 k-points, spin-polarised): 38 to 58 s each on 4 vCPUs (AMD EPYC).", "PBEsol+U search for the lowest filling of the orbitals (68 atoms, 4 k-points, spin-polarised, light settings): 3.3 min on 16 vCPUs (AMD EPYC).", "HSE06 single point with band energies (68 atoms, 4 k-points, bands at 1 k-point, spin-polarised): 12 min on 32 vCPUs (AMD EPYC).", "r²SCAN+U single point with independent-particle optics (68 atoms, 36 k-points, 369 empty bands, spin-polarised): 2.1 h on 32 vCPUs (AMD EPYC).", "r²SCAN+U single point with independent-particle optics (68 atoms, 36 k-points, 1 k-point for the optics, 241 empty bands, spin-polarised): 16 min on 16 vCPUs (AMD EPYC).", "Together these used 80 vCPU-hours."]}}